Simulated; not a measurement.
{"series": "Core levels of the products of the adsorption of the carboxylic acids, RCOOH, on Si(100)-(2×1), with one Cl on each dimer atom", "what_changes": "the group R", "about": "These values are gathered from the members' own records, and the series may have further members that aren't given here. A pair of members is compared in the methods that have both. The methods disagree on it if two put it in opposite orders, each by more than any stated margin, and it's otherwise too close to tell if one is within that margin. Signs are counted likewise. A percentage is null where the mean size is within the margin. Agreement between methods doesn't show that they're right.", "quantities": [{"quantity": "O 1s binding energy from the clean face's vacuum level, in eV", "methods_and_checks": ["Plane-wave PAW DFT in VASP 6.6.1, as the difference of total energies with and without a core hole, corrected on a surface for the hole's periodic images. Each functional takes the same structure, which r²SCAN+rVV10 in our DFT code relaxed, mostly from a learned potential's proposal. Each element's binding energies are tied to one measured line, so the functionals' agreement on their size shows little, and it's their changes between members that test them. The runs have a frozen core, and on our test molecules r²SCAN's 2p shifts of Al, Si, P and S were on average 6 to 7% larger than all-electron PySCF's, by up to 0.6 eV, and some metals' were off by as large a share or more. A small shift whose initial- and final-state parts nearly cancel can be off by a larger one. A member with unlike atoms of an element gives the sort that its note names. Unless the quantity names an element, that atom can be of another element from one member to the next, as the one that binds comes first. Outside metals each face has its own zero, its vacuum level, so a change of binding energy between faces includes that of their potentials, and spectra wouldn't show it as it stands. Members can differ in their site and coverage, and their own records have the known errors."], "members": [{"member": "HCOOH", "note": "1s of O in CH2O2, bonded to C, and to Si of the surface", "r²SCAN": 537.34, "HSE06": 537.34, "PBEsol": 537.35}, {"member": "EtCOOH", "note": "1s of O in C3H6O2, bonded to C, and to Si of the surface", "r²SCAN": 537.2, "HSE06": 537.2, "PBEsol": 537.22}, {"member": "CF3COOH", "note": "1s of O in C2HF3O2, bonded to C, and to Si of the surface", "r²SCAN": 537.62, "HSE06": 537.65, "PBEsol": 537.61}], "agreement": {"margin": 0.1, "all methods": {"on_each_member's_sign": {"agree": 3, "disagree": 0}, "on_each_pair's_order": {"agree": 3, "disagree": 0}}, "HSE06 against r²SCAN": {"on_each_member's_sign": {"agree": 3, "disagree": 0}, "on_each_pair's_order": {"agree": 3, "disagree": 0}, "mean_difference": 0.01, "mean_absolute_difference_as_percent_of_the_mean_size": 0.0, "mean_absolute_difference_in_changes_between_members_as_percent_of_their_mean_size": 7.1}, "PBEsol against r²SCAN": {"on_each_member's_sign": {"agree": 3, "disagree": 0}, "on_each_pair's_order": {"agree": 3, "disagree": 0}, "mean_difference": 0.00667, "mean_absolute_difference_as_percent_of_the_mean_size": 0.0, "mean_absolute_difference_in_changes_between_members_as_percent_of_their_mean_size": 7.1}}}, {"quantity": "shift of the named atom's line from the free molecule's, in eV", "methods_and_checks": ["Plane-wave PAW DFT in VASP 6.6.1, as the difference of total energies with and without a core hole, corrected on a surface for the hole's periodic images. Each functional takes the same structure, which r²SCAN+rVV10 in our DFT code relaxed, mostly from a learned potential's proposal. Each element's binding energies are tied to one measured line, so the functionals' agreement on their size shows little, and it's their changes between members that test them. The runs have a frozen core, and on our test molecules r²SCAN's 2p shifts of Al, Si, P and S were on average 6 to 7% larger than all-electron PySCF's, by up to 0.6 eV, and some metals' were off by as large a share or more. A small shift whose initial- and final-state parts nearly cancel can be off by a larger one. A member with unlike atoms of an element gives the sort that its note names. Unless the quantity names an element, that atom can be of another element from one member to the next, as the one that binds comes first. Outside metals each face has its own zero, its vacuum level, so a change of binding energy between faces includes that of their potentials, and spectra wouldn't show it as it stands. Members can differ in their site and coverage, and their own records have the known errors."], "members": [{"member": "HCOOH", "note": "1s of O in CH2O2, bonded to C, and to Si of the surface; counted from free HCOOH's O bonded to C", "HSE06": -1.53, "PBEsol": -1.61}, {"member": "EtCOOH", "note": "1s of O in C3H6O2, bonded to C, and to Si of the surface; counted from free EtCOOH's O bonded to C", "PBEsol": -0.91}, {"member": "CF3COOH", "note": "1s of O in C2HF3O2, bonded to C, and to Si of the surface; counted from free CF3COOH's O bonded to C", "HSE06": -1.85, "PBEsol": -1.87}]}, {"quantity": "C 1s binding energy from the clean face's vacuum level, in eV", "methods_and_checks": ["Plane-wave PAW DFT in VASP 6.6.1, as the difference of total energies with and without a core hole, corrected on a surface for the hole's periodic images. Each functional takes the same structure, which r²SCAN+rVV10 in our DFT code relaxed, mostly from a learned potential's proposal. Each element's binding energies are tied to one measured line, so the functionals' agreement on their size shows little, and it's their changes between members that test them. The runs have a frozen core, and on our test molecules r²SCAN's 2p shifts of Al, Si, P and S were on average 6 to 7% larger than all-electron PySCF's, by up to 0.6 eV, and some metals' were off by as large a share or more. A small shift whose initial- and final-state parts nearly cancel can be off by a larger one. A member with unlike atoms of an element gives the sort that its note names. Unless the quantity names an element, that atom can be of another element from one member to the next, as the one that binds comes first. Outside metals each face has its own zero, its vacuum level, so a change of binding energy between faces includes that of their potentials, and spectra wouldn't show it as it stands. Members can differ in their site and coverage, and their own records have the known errors."], "members": [{"member": "HCOOH", "note": "1s of C in CH2O2, bonded to H and 2 O, and to Si of the surface", "r²SCAN": 292.48, "HSE06": 292.6, "PBEsol": 292.41}, {"member": "EtCOOH", "note": "1s of C in C3H6O2, bonded to 2 O and C, and to Si of the surface", "r²SCAN": 292.42, "HSE06": 292.57, "PBEsol": 292.41}, {"member": "CF3COOH", "note": "1s of C in C2HF3O2, bonded to 2 O and C, and to Si of the surface", "r²SCAN": 293.08, "HSE06": 293.26, "PBEsol": 293.01}], "agreement": {"margin": 0.1, "all methods": {"on_each_member's_sign": {"agree": 3, "disagree": 0}, "on_each_pair's_order": {"agree": 2, "disagree": 0, "too_close_to_tell": 1}}, "HSE06 against r²SCAN": {"on_each_member's_sign": {"agree": 3, "disagree": 0}, "on_each_pair's_order": {"agree": 2, "disagree": 0, "too_close_to_tell": 1}, "mean_difference": 0.15, "mean_absolute_difference_as_percent_of_the_mean_size": 0.1, "mean_absolute_difference_in_changes_between_members_as_percent_of_their_mean_size": 9.1}, "PBEsol against r²SCAN": {"on_each_member's_sign": {"agree": 3, "disagree": 0}, "on_each_pair's_order": {"agree": 2, "disagree": 0, "too_close_to_tell": 1}, "mean_difference": -0.05, "mean_absolute_difference_as_percent_of_the_mean_size": 0.0, "mean_absolute_difference_in_changes_between_members_as_percent_of_their_mean_size": 9.1}}}, {"quantity": "shift from the substrate's own line, of a surface atom that the species has changed, in eV", "methods_and_checks": ["Plane-wave PAW DFT in VASP 6.6.1, as the difference of total energies with and without a core hole, corrected on a surface for the hole's periodic images. Each functional takes the same structure, which r²SCAN+rVV10 in our DFT code relaxed, mostly from a learned potential's proposal. Each element's binding energies are tied to one measured line, so the functionals' agreement on their size shows little, and it's their changes between members that test them. The runs have a frozen core, and on our test molecules r²SCAN's 2p shifts of Al, Si, P and S were on average 6 to 7% larger than all-electron PySCF's, by up to 0.6 eV, and some metals' were off by as large a share or more. A small shift whose initial- and final-state parts nearly cancel can be off by a larger one. A member with unlike atoms of an element gives the sort that its note names. Unless the quantity names an element, that atom can be of another element from one member to the next, as the one that binds comes first. Outside metals each face has its own zero, its vacuum level, so a change of binding energy between faces includes that of their potentials, and spectra wouldn't show it as it stands. Members can differ in their site and coverage, and their own records have the known errors."], "members": [{"member": "HCOOH", "note": "2p3/2 of surface Si bonded to Cl and 2 Si, and to O of the species", "r²SCAN": 1.56, "HSE06": 1.55, "PBEsol": 1.39}, {"member": "EtCOOH", "note": "2p3/2 of surface Si bonded to Cl and 2 Si, and to O of the species", "r²SCAN": 1.51, "HSE06": 1.5, "PBEsol": 1.34}, {"member": "CF3COOH", "note": "2p3/2 of surface Si bonded to Cl and 2 Si, and to O of the species", "r²SCAN": 1.65, "HSE06": 1.65, "PBEsol": 1.47}], "agreement": {"margin": 0.1, "all methods": {"on_each_member's_sign": {"agree": 3, "disagree": 0}, "on_each_pair's_order": {"agree": 1, "disagree": 0, "too_close_to_tell": 2}}, "HSE06 against r²SCAN": {"on_each_member's_sign": {"agree": 3, "disagree": 0}, "on_each_pair's_order": {"agree": 1, "disagree": 0, "too_close_to_tell": 2}, "mean_difference": -0.00667, "mean_absolute_difference_as_percent_of_the_mean_size": 0.4, "mean_absolute_difference_in_changes_between_members_as_percent_of_their_mean_size": null}, "PBEsol against r²SCAN": {"on_each_member's_sign": {"agree": 3, "disagree": 0}, "on_each_pair's_order": {"agree": 1, "disagree": 0, "too_close_to_tell": 2}, "mean_difference": -0.173, "mean_absolute_difference_as_percent_of_the_mean_size": 11.0, "mean_absolute_difference_in_changes_between_members_as_percent_of_their_mean_size": null}}}]}